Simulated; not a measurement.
{"formula": "Pd7Cu4In", "space_group": "P-1", "property": "relaxed structure and formation energy", "method": {"name": "r²SCAN", "program": "dft", "known_error": "On alloys and other crystals with few anions or none in our tests, it missed measured formation enthalpies by 0.05 eV per atom and volumes by 1.5% on average. Its competing phases and elements may have used any of our builds. Put on one zero, their energies agreed within 0.13 meV per atom in nine of ten, but about one magnetic run in fifty ended in another state."}, "notes": ["A learned potential took the relaxation's first steps, and DFT finished it. No distortion of lower symmetry was looked for, except any that an order of spins or orbitals brings, so the crystal may be unstable against one.", "The hull is built from a list of measured and predicted phases of these elements, in the same method. Most of those were relaxed by a learned potential and then loosely by DFT, which in a few left the potential's cell as it was.", "In our tests the cohesive energies of 22 transition metals missed by 0.4 eV per atom on average, and a compound carries its elements' errors in proportion.", "The states at the Fermi level are averaged over about 0.1 eV.", "A label such as Pd1 counts that element's sites, in the structure's order.", "The formation energy is relative to fcc Pd (ferromagnetic in r²SCAN, unlike the real metal; the moments lower that metal by about 10 meV per Pd atom), fcc Cu and tetragonal In.", "Our list of phases has no other structure of this formula, so none was compared."], "values": {"formation_energy_eV_per_atom": -0.201, "energy_above_hull_meV_per_atom": 49, "cohesive_energy_eV_per_atom": 4.09, "band_gap_eV": 0.0, "states_at_fermi_level_per_eV_per_atom": 0.38, "unenhanced_sommerfeld_coefficient_mJ_per_K2_per_mol_of_atoms": 0.9, "density_g_per_cm3": 10.8, "volume_Å3_per_atom": 14.27, "magnetic_order": "none", "dimensions_of_bonding": 3, "is_polar": false, "nearest_neighbours_Å": {"Pd–Cu": 2.6, "Pd–Pd": 2.66, "Pd–In": 2.7}, "neighbours": {"Pd1": "4 Cu (2 at 2.69 and 2 at 2.74 Å), 2 In at 2.72 Å and 6 Pd (4 at 2.72 and 2 at 2.79 Å) [cuboctahedron]", "Pd2 and Pd3": "6 Cu at 2.60 to 2.81 Å, 5 Pd at 2.66 to 2.83 Å and 1 In at 2.73 to 2.77 Å [cuboctahedron]", "Pd4": "7 Pd at 2.66 to 2.83 Å, 3 Cu (1 at 2.68, 1 at 2.69 and 1 at 2.74 Å) and 2 In at 2.70 and 2.79 Å [cuboctahedron]", "Cu1": "9 Pd at 2.62 to 2.81 Å and 3 Cu (1 at 2.66, 1 at 2.77 and 1 at 2.78 Å) [cuboctahedron]", "Cu2": "8 Pd at 2.60 to 2.79 Å, 3 Cu (1 at 2.65, 1 at 2.66 and 1 at 2.77 Å) and 1 In at 2.83 Å [cuboctahedron]", "In": "10 Pd at 2.70 to 2.79 Å and 2 Cu at 2.83 Å [cuboctahedron]"}, "lowest_mixture_of_other_formulas": [{"formula": "PdCu", "space_group": "Pm-3m", "share_of_atoms": 0.667, "formation_energy_eV_per_atom": -0.124, "structure_is_from": "the Materials Project"}, {"formula": "Pd3In", "space_group": "I4/mmm", "share_of_atoms": 0.333, "formation_energy_eV_per_atom": -0.503, "structure_is_from": "the Materials Project"}], "energy_above_that_mixture_meV_per_atom": 49}, "structure": {"cell": {"a": 4.745, "b": 5.434, "c": 7.185, "alpha": 76.99, "beta": 71.9, "gamma": 88.93}, "sites": [["Pd", "1a", 0, 0, 0], ["Pd", "2i", 0.1708, 0.4161, 0.3428], ["Pd", "2i", 0.3242, 0.8365, 0.6584], ["Pd", "2i", 0.4955, 0.2457, 0.9979], ["Cu", "2i", 0.1676, 0.9167, 0.3324], ["Cu", "2i", 0.3449, 0.3281, 0.6598], ["In", "1c", 0, 0.5, 0]], "relaxed_in": "r²SCAN", "before_relaxation": {"source": "a calculated one from the Alexandria database", "space_group": "P-1", "cell": {"a": 4.791, "b": 5.516, "c": 7.28, "alpha": 77.07, "beta": 71.75, "gamma": 89.12}, "sites": [["Pd", "1a", 0, 0, 0], ["Pd", "2i", 0.1709, 0.4162, 0.3423], ["Pd", "2i", 0.3246, 0.8367, 0.659], ["Pd", "2i", 0.496, 0.2458, 0.9976], ["Cu", "2i", 0.1679, 0.9167, 0.3323], ["Cu", "2i", 0.3444, 0.3281, 0.6595], ["In", "1c", 0, 0.5, 0]]}}, "notes_on_the_results": {"notes": ["No lower state came from starting with parallel spins."]}, "run_times": {"relaxation_and_ground_state": ["The learned potential PET-MAD, first guess at the structure, which DFT may not use (12 atoms): 13 s on 4 vCPUs (AMD EPYC).", "r²SCAN single point (12 atoms, 60 k-points, spin-polarised): 23 s on 4 vCPUs (AMD EPYC).", "r²SCAN single point, 4 runs (12 atoms): from 9 s (216 k-points, light settings) to 26 s (540 k-points) on 16 vCPUs (AMD EPYC), summing to 65 s.", "r²SCAN relaxation, 2 runs (12 atoms): 33 s (240 k-points, 5 steps) and 40 s (540 k-points, 4 steps) on 16 vCPUs.", "r²SCAN single point with band energies (12 atoms, 280 k-points, bands at 580 k-points): 30 s on 16 vCPUs (AMD EPYC).", "Together these used 47 vCPU-minutes."]}}